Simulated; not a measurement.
{"material": "Im-3m Mo(111) on R-3m Bi₄Se₃(0001)", "family": "joints between two conductors", "design": {"substrate": "Bi4Se3", "film": "Mo", "fit": 1}, "method": "One abrupt interface between two stoichiometric slabs in vacuum, at 0 K, with the film strained to the substrate. Each crystal was relaxed beforehand in r²SCAN+rVV10 in VASP. The learned potential PET-MAD ranked its faces and endings, and with D3 chose the arrangement, and but for a ferromagnet set the film's thinning and inner displacements and each slab's far face, which DFT holds as they are. r²SCAN+rVV10 in our DFT code (PAW, 480 eV, dipole correction) relaxed up to 6 Å on each side of the interface, and the same atoms of each slab alone, for up to three pairs of endings. The values are those of the pair with the highest work of separation less what its two cuts cost in the potential.", "check_against_measurements": {"summary": "The works were compared with published values for 30 pairs. The 6 pairs of solid elements, whose values rest on estimated surface energies, were 0.27 J/m² off (root mean square), but the 24 of a metal on a carbide, nitride or boride, mostly measured as liquid drops and then raised by 28% (the median by which the solid metals' calculated surface energies exceed their liquids' measured surface tensions), were 1.3 J/m² too high on average, and their differences hardly beat predicting none (1.15 against 1.26 J/m²). The work functions of 41 faces, nearly all of elements, were 0.31 eV off, and 0.11 eV too low on average. Works between other compounds, and the distance, are unchecked. About a fifth of the library was added after this comparison: most of its magnets, ordered alloys and semimetals, every crystal of over 24 atoms, and those with Pr, Nd or a noble gas.", "properties": {"work of separation": {"bar": "missed, with an error in a change of 1.18 J/m², against a bar of 0.45 and 1.44 for predicting no change", "least_change_taken_as_resolved": "1.45 J/m²"}, "contact potential": {"bar": "missed, with an error in a change of 0.41 eV, against a bar of 0.30 and 0.82 for predicting no change", "least_change_taken_as_resolved": "0.45 eV"}}}, "known_limit": "Where a line on other endings gives only their values, their warnings weren't printed. Such an ending may have a field, charge in its bands, next to no gap or rearranged atoms, as about half of those in a test of junctions did.", "warnings": ["Nothing tests whether the two crystals would react, or whether this interface could be grown. Other faces, endings or oxygen contents can give very different values."], "substrate": {"formula": "Bi4Se3", "space_group": "R-3m", "lattice_lengths_A": [4.275, 4.275, 40.73], "face": "(0001)", "cells_in_the_ending": 1, "outer_planes_before_relaxing": "Bi, Bi at 1.7 Å", "bare_work_function_eV": 4.44}, "film": {"formula": "Mo", "space_group": "Im-3m", "lattice_lengths_A": [3.149, 3.149, 3.149], "face": "(111)", "cells_in_the_ending": 1, "outer_planes_before_relaxing": "Mo, Mo at 0.9 Å, Mo at 1.8 Å, Mo at 2.7 Å", "bare_work_function_eV": 4.01}, "fit": "1 cell of Mo(111) on 1 of Bi₄Se₃(0001), with [01-1] along [1-210], in 15.8 Å² and 20 atoms; the film is strained by −4.0% and −4.0% in the plane and +3.9% along its normal", "values": {"work_of_separation_J_per_m2": 2.1, "shortest_distance_across_A": 2.86, "contact_potential_eV": -0.43}, "standard_errors": {"work_of_separation_J_per_m2": 0.12, "contact_potential_eV": 0.28, "shortest_distance_across_A": 0.18}, "definitions": {"work_of_separation_J_per_m2": "The energy to part the interface into two relaxed slabs, with the film still strained.", "shortest_distance_across_A": "The shortest distance between an atom of the substrate and one of the film.", "contact_potential_eV": "The film's work function less the substrate's, on the bare faces that join.", "standard_errors": "Rough allowances for tied endings, a field in a slab or charge in r²SCAN's bands. They aren't statistical, and leave out the method's own error."}, "search": ["the learned potential PET-MAD, with D3's dispersion, relaxed 32 placings of 2 pairs of endings, and has a work of separation of 2.19 J/m² for this one", "Bi₄Se₃ ends, before relaxing and in one cell of its face, in Bi, Bi at 1.7 Å"], "other_endings": ["in the same DFT with Bi₄Se₃ ending in Se, Bi at 1.5 Å, which ranks 0.24 J/m² behind: contact potential −0.99 eV and work of separation 1.86 J/m²", "another pair of endings ties with the first, in this ranking or in the potential's alone, so its values could have come first"], "bonding": "shortest distance across 2.86 Å (Mo–Bi, the film's atom first); contacts within 1.17 times their covalent radii and 0.7 Å of both atoms' shortest: Mo–Bi 50.6 per nm² at 2.86–3.39 Å", "structure": {"cell_A": [[4.275, 0.0, 0.0], [-2.137, 3.702, 0.0], [0.0, 0.0, 38.4]], "symbols": "Se Bi Se Bi Se Bi Bi Mo Mo Mo Mo Mo Mo Mo Mo Mo Mo Mo Mo Mo", "substrate_atoms": 7, "positions_from_the_learned_potential_A": [[0.0, 0.0, 7.41], [0.0, 2.47, 8.87], [2.14, 1.24, 10.77], [2.14, 3.7, 12.59], [0.0, 2.47, 14.12], [2.13, 1.23, 16.64], [2.12, 3.69, 18.53], [2.12, 1.23, 30.99], [2.12, 3.7, 30.23], [-0.02, 2.46, 29.4], [2.12, 1.23, 28.4], [2.12, 3.69, 27.45], [-0.02, 2.46, 26.53], [2.12, 1.23, 25.55], [2.12, 3.7, 24.59], [-0.02, 2.46, 23.66], [2.12, 1.23, 22.71], [2.12, 3.69, 21.8], [-0.02, 2.46, 20.84], [2.12, 1.22, 19.99]], "relaxed_positions_A": [[0.0, 0.0, 7.41], [0.0, 2.47, 8.87], [2.14, 1.24, 10.77], [2.14, 3.7, 12.59], [-0.0, 2.47, 14.13], [2.14, 1.22, 16.64], [2.15, 3.68, 18.57], [2.14, 1.23, 31.03], [2.13, 3.69, 30.27], [-0.0, 2.46, 29.43], [2.13, 1.22, 28.43], [2.13, 3.69, 27.49], [-0.0, 2.46, 26.57], [2.13, 1.22, 25.59], [2.13, 3.69, 24.63], [-0.01, 2.46, 23.69], [2.13, 1.22, 22.73], [2.13, 3.69, 21.83], [-0.01, 2.46, 20.85], [2.13, 1.22, 20.03]], "largest_force_eV_per_A": 0.066}, "run_times": ["structure search with the learned potential PET-MAD and D3 (20 atoms): 78 s on 16 vCPUs (AMD EPYC).", "r²SCAN+rVV10 relaxation of a slab in our DFT code, 5 runs (7 to 20 atoms): 14 to 49 s each on 16 vCPUs (AMD EPYC, Intel Xeon).", "r²SCAN+rVV10 single point of a slab in our DFT code, 5 runs (7 to 20 atoms): 11 to 61 s each on 16 vCPUs (AMD EPYC, Intel Xeon)."]}